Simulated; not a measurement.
{"formula": "V2Ru5Ge", "space_group": "Pbam", "property": "optical response and colour of a metal", "method": {"name": "r²SCAN", "program": "dft", "known_error": "In our tests on 21 metals, its reflectance near 633 nm missed the measured one by 4 percentage points in the median, but by 19 to 28 in copper, TiN and AuAl₂, and in an earlier test by 38 in VN."}, "notes": ["The spectrum is that of independent particles, without local fields or spin–orbit coupling. The free electrons' damping isn't calculated, but taken as 0.1 eV. The transitions between bands are smeared by 0.1 eV, and their lifetimes, which would smooth peaks and dips, are left out.", "A reflectance is a flat surface's at normal incidence, and the colour is that of its mirror reflection in daylight. They and ε are means over polarisations. The film is free-standing and has that mean ε, and the sunlight is AM1.5G. The sphere is far smaller than the wavelength, and a value for a range is a mean over photon energy.", "The lowest plasmon is taken as the first energy at which ε₁ rises through zero with an ε₂ under 2, or under 5 if that zero is sharp."], "values": {"unscreened_plasma_energy_of_free_electrons_eV": 2.81, "least_unscreened_plasma_energy_over_polarisations_eV": 2.3, "polarisation_of_plasmon_and_onset": "along c", "lowest_plasmon_eV": null, "interband_onset_eV": null, "reflectance_percent": {"450 nm": 67, "550 nm": 66, "633 nm": 65, "650 nm": 66}, "permittivity_at_633_nm": {"ε1": 9.8, "ε2": 51}, "interband_ε2": {"0.5 eV": 49, "0.75 eV": 48, "1 eV": 41, "1.25 eV": 45, "1.5 eV": 54, "2 eV": 50, "3 eV": 32, "5 eV": 10}, "colour_CIELAB": {"L*": 85, "a*": 0, "b*": -1, "C*": 1}, "sunlight_absorbed_by_an_opaque_piece_percent": 35, "daylight_through_a_10_nm_film_percent": 7, "width_of_hyperbolic_range_eV": 0.0, "absorption_of_a_small_sphere_in_water_um2_per_um3": {"400 to 700 nm": 6.2, "700 to 1350 nm": 1.9}, "mean_interband_ε2_from_800_to_2500_nm": 47}, "structure": {"cell": {"a": 5.247, "b": 10.105, "c": 4.055}, "sites": [["V", "4g", 0.1487, 0.1401, 0], ["Ru", "2b", 0, 0, 0.5], ["Ru", "4g", 0.1789, 0.3879, 0], ["Ru", "4h", 0.1184, 0.738, 0.5], ["Ge", "2d", 0, 0.5, 0.5]], "relaxed_in": "r²SCAN", "starting_structure": "a calculated one from the Alexandria database"}, "ground_state": {"method": "r²SCAN", "program": "dft", "energy_above_hull_meV_per_atom": 12, "magnetic_order": "none"}, "notes_on_the_results": {"notes": ["The free electrons' plasma energy is 2.81 eV (2.8 along a, 2.3 along b and 3.2 along c). The plasmon is given for light polarised along c, where the crystal conducts best. That polarisation's ε₁ first rises through zero at 0.37 eV, but with an ε₂ of 39 that is too damped to count as a plasmon. That polarisation has no plasmon up to 24 eV.", "Up to 8 eV, the mean ε₂ of the transitions between bands has local peaks of 53 at 0.6 eV and 55 at 1.7 eV. For light polarised along c, the ε₂ of the transitions between bands is already over 1 at 0.3 eV, the lowest energy that is looked at, so no onset is given.", "At 633 nm, depending on the polarisation, it reflects 62% along a, 64% along b and 69% along c, a contrast of 7 points.", "The absorption of a small sphere of it in water has no strong, clear peak between 0.5 and 5 eV, but rises to 43 μm² per μm³ by 5 eV. The sphere's plasmon needs ε₁ near −3.5 and a small ε₂.", "From 2.00 eV to 2.47 eV, ε₁ is negative for one polarisation and positive for another, and that is the widest of several such stretches. But to count as hyperbolic it has to be larger in size than ε₂ in both, and no such range is 0.05 eV wide. Within that stretch it comes nearest at 2.32 eV, where ε is 4.8 + 47i along a, 6.3 + 50i along b and −5.3 + 45i along c."]}, "run_times": {"this_property": ["r²SCAN single point with independent-particle optics (16 atoms, 288 k-points, 144-point k-mesh for the optics, 260 bands, k·p interpolation between the k-points): 4.1 min on 4 vCPUs (AMD EPYC)."]}}